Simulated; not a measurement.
{"formula": "CeRh2P2", "space_group": "P4/nmm", "property": "surface energy and work function", "of": {"face": "(0 0 1)", "termination": "half a plane of P, with Rh at 1.05 Å beneath it as cut"}, "method": {"name": "r²SCAN on a slab", "program": "our DFT code", "known_error": "In our r²SCAN tests on four faces of Fe and Ni, work functions were 0.25 to 1.0 eV too low, and Fe's mean surface energy matched measurement; other magnets' are untested."}, "notes": ["The slab was started in the crystal's magnetic order, and no other was tried at the face.", "Its f electrons can settle in other orbitals than the crystal's, which isn't checked directly. In our tests that moved a metal's surface energy by about 0.1 J/m², and made an oxide's far too high.", "The surface stress is rough: in our test on one face of a metal, it went from 0.8 to 1.9 N/m with the mesh and the thickness.", "The moments are sizes, for each element's outermost atoms, however deep those lie. Each is within a sphere whose radius is about 0.4 of its atom's shortest bond, so a change in that bond at the face changes the value by that alone.", "The cut leaves half of one plane on each side, and a face that ends in a whole plane can have very different values.", "The cut breaks 23.0 Ce–P (3.10 Å), 23.0 Rh–P (2.34 Å) and 11.5 Ce–Rh (3.34 Å) bonds per nm², for the two new faces together.", "The slab is bare and stoichiometric. A learned potential (PET-OMat) chose its cut and starting positions, from which r²SCAN relaxed it. A reconstruction may have been missed, and no other thickness was tried.", "The remaining notes are on the crystal's structure and ground state.", "r²SCAN leaves the 4f electron of trivalent Ce at the Fermi level, which can make an insulator a metal. A partly filled 4f shell has several states in r²SCAN, and a calculation can end in one that is up to 0.1 eV per atom above the lowest.", "r²SCAN can give a metal moments that are too large, or that the real one lacks, and can choose the wrong order."], "caution": "Some of these results are doubtful; see the notes after them.", "structure": {"origin_choice": 2, "cell": {"a": 4.172, "c": 9.455}, "sites": [["Ce", "2c", 0.25, 0.25, 0.2578], ["Rh", "2a", 0.75, 0.25, 0], ["Rh", "2c", 0.25, 0.25, 0.611], ["P", "2b", 0.75, 0.25, 0.5], ["P", "2c", 0.25, 0.25, 0.8621]], "relaxed_in": "r²SCAN", "starting_structure": "a calculated one from the Materials Project", "slab": {"atoms": 40, "thickness_A": 18.9, "surface_cell": {"a": 5.89, "b": 5.92, "gamma": 90.0}}}, "values": {"surface_energy_J_per_m2": 1.63, "work_function_eV": 5.47, "tensile_surface_stress_averaged_over_directions_N_per_m": 2.3, "outer_atoms_move_out_from_slab_middle_A": {"P": -0.31}, "moment_within_spheres_of_topmost_atoms_μB": {"Ce": 0.63}, "their_moment_within_spheres_in_the_crystal_μB": {"Ce": 0.75}}, "ground_state": {"method": "r²SCAN", "program": "our DFT code", "energy_above_hull_meV_per_atom": 0, "magnetic_order": "antiferromagnetic"}, "repeats": [{"of": "a slab", "report": ["VASP gave no result for this slab. A run needed more time or memory than it was given."]}], "notes_on_the_results": {"notes": ["Those differ slightly, which adds to the error of any difference between the runs, and can by itself fail a check.", "Another cut of this face gives 1.53 J/m², as the mean of its two sides.", "The remaining notes are on the crystal's structure and ground state.", "Learned potentials relaxed some other structures of this formula and put them higher, and DFT didn't calculate them, so one may still be lower.", "In its magnetic order, a distortion strains the crystal by up to 0.3%, which is averaged out in the structure that is given."]}, "run_times": {"this_property": ["The learned potential PET-OMat, first guess at the structure, which DFT may not use (20 atoms): 9 s on 4 vCPUs (AMD EPYC).", "The learned potential PET-OMat, screening and relaxations of candidate slabs, 4 runs: from 43 s (at most 96 atoms, 1 face) to 4.0 min (at most 125 atoms, 6 faces) on 16 vCPUs (AMD EPYC), summing to 8.4 min.", "Our DFT code, r²SCAN relaxation in a fixed cell, 3 runs (spin-polarised, cell with vacuum): from 3.4 min (40 atoms, 49 k-points, 4 steps) to 10 min (60 atoms, 28 k-points, 8 steps) on 16 vCPUs (AMD EPYC), summing to 18 min.", "Our DFT code, r²SCAN single point, 6 runs (spin-polarised): from 95 s (20 atoms, 700 k-points) to 12 min (60 atoms, 42 k-points, cell with vacuum) on 16 vCPUs (AMD EPYC), summing to 36 min.", "Our DFT code, r²SCAN relaxation in a fixed cell, with its SCF unconverged (40 atoms, 49 k-points, spin-polarised, cell with vacuum): 35 min on 16 vCPUs (AMD EPYC).", "Our DFT code, r²SCAN relaxation in a fixed cell (40 atoms, 49 k-points, spin-polarised, cell with vacuum, 4 steps): 93 min on 32 vCPUs (AMD EPYC).", "Our DFT code, r²SCAN relaxation in a fixed cell (40 atoms, 49 k-points, spin-polarised, cell with vacuum, 5 steps): 50 min on 16 vCPUs (AMD EPYC).", "Our DFT code, r²SCAN single point, with its SCF unconverged, 2 runs (40 atoms, 100 k-points, spin-polarised, cell with vacuum): 86 to 87 min each on 16 vCPUs (AMD EPYC).", "Our DFT code, r²SCAN single point, 2 runs (40 atoms, 100 k-points, spin-polarised, cell with vacuum): 2.0 to 2.6 h each on 32 vCPUs (Intel Xeon).", "Together these used 284 vCPU-hours.", "These runs were for 5 cuts of its faces together."]}}